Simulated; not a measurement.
{"formula": "Rb3Gd(BO3)2", "space_group": "P-3m1", "property": "relaxed structure and formation energy", "method": {"name": "r²SCAN", "program": "dft", "known_error": "On oxides and halides in our tests, it missed measured formation enthalpies by 0.07 eV per atom and volumes by 1% on average. Its competing phases and elements may have used any of our builds. Put on one zero, their energies agreed within 0.13 meV per atom in nine of ten, but about one magnetic run in fifty ended in another state."}, "notes": ["A learned potential took the relaxation's first steps, and DFT finished it. No distortion of lower symmetry was looked for, except any that an order of spins or orbitals brings, so the crystal may be unstable against one.", "The hull is built from a list of measured and predicted phases of these elements, in the same method. Most of those were relaxed by a learned potential and then loosely by DFT, which in a few left the potential's cell as it was.", "A label such as Rb1 counts that element's sites, in the structure's order.", "Our list of phases has no other structure of this formula, so none was compared.", "The gap in r²SCAN is typically 20 to 30% too narrow, by our tests.", "r²SCAN can choose the wrong magnetic order, or give one to a crystal that really has none."], "caution": "Some of these results are doubtful; see the notes after them.", "values": {"formation_energy_eV_per_atom": -2.624, "energy_above_hull_meV_per_atom": 0, "cohesive_energy_eV_per_atom": 5.6, "band_gap_eV": 3.3, "gap_is_direct": true, "least_direct_gap_eV": 3.3, "density_g_per_cm3": 4.49, "volume_Å3_per_atom": 16.38, "magnetic_order": "ferromagnetic", "kind_of_order_is_decided_in_this_method": false, "net_moment_μB_per_formula_unit": 7.0, "dimensions_of_bonding": 3, "is_polar": false, "nearest_neighbours_Å": {"B–O": 1.39, "Gd–O": 2.32, "Rb–O": 2.87}, "neighbours": {"Rb1": "6 O at 2.88 Å", "Rb2": "9 O (6 at 2.87 and 3 at 3.45 Å)", "Gd": "6 O at 2.32 Å [GdO₆ octahedron]", "B": "3 O at 1.39 Å", "O": "1 B at 1.39 Å, 1 Gd at 2.32 Å and 4 Rb (2 at 2.87, 1 at 2.88 and 1 at 3.45 Å)"}, "shortest_distances_of_other_pairs_Å": {"Rb–B": 3.16, "Rb–Gd": 3.55, "Rb–Rb": 3.71}, "lowest_mixture_of_other_formulas": [{"formula": "Rb4B2O5", "space_group": "C2/c", "share_of_atoms": 0.458, "formation_energy_eV_per_atom": -2.189, "structure_is_by_analogy": true}, {"formula": "RbBO2", "space_group": "R-3c", "share_of_atoms": 0.333, "formation_energy_eV_per_atom": -2.44, "structure_is_from": "the Materials Project"}, {"formula": "Gd2O3", "space_group": "Ia-3", "share_of_atoms": 0.208, "formation_energy_eV_per_atom": -3.722, "structure_is_from": "the Materials Project"}], "energy_above_that_mixture_meV_per_atom": -31}, "structure": {"cell": {"a": 5.654, "c": 7.098}, "sites": [["Rb", "1a", 0, 0, 0], ["Rb", "2d", "1/3", "2/3", 0.2474], ["Gd", "1b", 0, 0, 0.5], ["B", "2d", "1/3", "2/3", 0.6923], ["O", "6i", 0.1916, 0.8084, 0.6922]], "relaxed_in": "r²SCAN", "before_relaxation": {"source": "a guess, made by putting other elements into another crystal's structure, and relaxing or resizing it with learned potentials", "space_group": "P-3m1", "cell": {"a": 5.668, "c": 7.164}, "sites": [["Rb", "1a", 0, 0, 0], ["Rb", "2d", "1/3", "2/3", 0.2545], ["Gd", "1b", 0, 0, 0.5], ["B", "2d", "1/3", "2/3", 0.6909], ["O", "6i", 0.1917, 0.8083, 0.6904]]}}, "notes_on_the_results": {"notes": ["Another state ties with parallel spins, which are shown by convention.", "The lowest orders that were compared lie within 1 meV per magnetic atom of each other, so in this method the crystal would order only below about 10 K, if at all, unless other pairs of spins couple more strongly.", "Through its 6 O, Gd shares corners with 6 B. Through its 3 O, B shares corners with 3 Gd. That count leaves out Rb.", "The formation energy is relative to bcc Rb, ferromagnetic hcp Gd, α-rhombohedral B and O₂ molecules.", "The relaxed crystal is itself among the listed phases, one built by analogy with a form of Rb₃YB₂O₆.", "The magnetic order is undecided, since the lowest states are too close to rank with confidence.", "The band gap is direct, at Γ. Both edges of the gap belong to the majority spin."]}, "run_times": {"relaxation_and_ground_state": ["The learned potential PET-OMat, first guess at the structure, which DFT may not use (12 atoms): 10 s on 4 vCPUs (Intel Xeon).", "r²SCAN single point, 5 runs (spin-polarised): from 12 s (12 atoms, 4×4×4 k-mesh, light settings) to 35 s (12 atoms, 288 k-points) on 4 vCPUs (Intel Xeon), summing to 1.9 min.", "r²SCAN single point, 3 runs (24 atoms, spin-polarised): from 10 s (32 k-points, light settings) to 65 s (144 k-points) on 16 vCPUs (Intel Xeon), summing to 90 s.", "r²SCAN relaxation (12 atoms, 4×4×4 k-mesh, spin-polarised, 7 steps): 10 s on 16 vCPUs (Intel Xeon).", "r²SCAN single point with band energies, 2 runs (12 atoms, 288 k-points, spin-polarised): 10 s (bands at 38 k-points) and 16 s (bands at 7 k-points) on 16 vCPUs (Intel Xeon).", "Together these used 42 vCPU-minutes."]}}